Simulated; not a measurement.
{"formula": "Ba2Ge5Si3O18", "space_group": "P-6", "property": "dielectric response", "method": {"name": "r²SCAN perturbation theory, at 0 K", "program": "dft", "known_error": "In our tests against measurements, in r²SCAN, electronic permittivities of main-group and closed-shell compounds were typically 4% too high (65 crystals), and static ones under 20 were 4% off (85, mostly measured at room temperature)."}, "notes": ["The indices and the reflectance, at normal incidence, hold well below the gap and above the vibrations, and the polarisability is by Clausius and Mossotti's relation. A single permittivity is a mean over directions, and the single index and the reflectance follow from the mean electronic permittivity. The principal indices are listed lowest first, and the birefringence is their spread.", "Tensors have x along a and y in the plane of a and b, and a Born tensor is that of the atom at its site's listed position, with a row for each direction of the field. An element's sites are numbered in the structure's order.", "The listed frequencies are harmonic, at Γ and transverse, with each degenerate set given once. Stability away from Γ wasn't calculated.", "The static permittivity is for a cell that keeps its shape, so it leaves out any part from a piezoelectric strain.", "The remaining notes are on the crystal's structure and ground state.", "The gap in r²SCAN is typically 20 to 30% too narrow, by our tests."], "structure": {"cell": {"a": 6.692, "c": 9.763}, "sites": [["Ba", "2g", 0, 0, 0.2532], ["Ge", "2h", "1/3", "2/3", 0.2579], ["Ge", "3j", 0.4496, 0.0247, 0], ["Si", "3k", 0.457, 0.4153, 0.5], ["O", "3j", 0.3845, 0.2518, 0], ["O", "3k", 0.4105, 0.1481, 0.5], ["O", "6l", 0.0987, 0.6666, 0.3628], ["O", "6l", 0.1152, 0.4237, 0.1487]], "relaxed_in": "r²SCAN", "starting_structure": "a calculated one from the Materials Project"}, "values": {"static_permittivity": 8.71, "electronic_permittivity": 2.94, "ionic_permittivity": 5.77, "refractive_index": 1.72, "principal_refractive_indices": [1.704, 1.721, 1.721], "birefringence": 0.017, "reflectance_below_the_gap": 0.069, "electronic_polarisability_Å3_per_formula_unit": 35.5, "static_permittivity_tensor": [[8.13, 0, 0], [0, 8.13, 0], [0, 0, 9.88]], "electronic_permittivity_tensor": [[2.96, 0, 0], [0, 2.96, 0], [0, 0, 2.9]], "born_charges_e": [{"site": "Ba", "mean": 2.75, "tensor": [[2.96, -0.04, 0], [0.04, 2.96, 0], [0, 0, 2.32]]}, {"site": "Ge1", "mean": 4.18, "tensor": [[3.94, 0.18, 0], [-0.18, 3.94, 0], [0, 0, 4.67]]}, {"site": "Ge2", "mean": 3.26, "tensor": [[3.13, 0, 0], [0.16, 3.7, 0], [0, 0, 2.96]]}, {"site": "Si", "mean": 3.35, "tensor": [[3.63, -0.1, 0], [-0.32, 3.0, 0], [0, 0, 3.42]]}, {"site": "O1", "mean": -1.79, "tensor": [[-1.53, 0.4, 0], [0.44, -2.81, 0], [0, 0, -1.04]]}, {"site": "O2", "mean": -1.83, "tensor": [[-2.12, 0.73, 0], [0.77, -2.17, 0], [0, 0, -1.2]]}, {"site": "O3", "mean": -1.93, "tensor": [[-1.94, -0.14, 0.57], [-0.05, -1.52, 0.44], [0.55, 0.48, -2.33]]}, {"site": "O4", "mean": -1.88, "tensor": [[-1.66, -0.23, -0.61], [-0.23, -1.9, -0.3], [-0.51, -0.18, -2.06]]}], "infrared_active_frequencies_cm-1": [63, 106, 134, 144, 188, 203, 244, 276, 279, 283, 358, 362, 403, 413, 433, 467, 521, 551, 584, 744, 786, 837, 899, 952, 1016, 1088], "permittivity_that_each_adds": [1.17, 1.2, 0.17, 0.03, 0.0, 0.19, 0.26, 0.08, 0.67, 0.12, 0.37, 0.04, 0.15, 0.0, 0.28, 0.06, 0.01, 0.2, 0.0, 0.13, 0.15, 0.21, 0.02, 0.11, 0.05, 0.05], "other_optical_frequencies_cm-1": [69, 73, 86, 149, 165, 180, 202, 212, 230, 266, 284, 337, 349, 402, 407, 466, 506, 515, 534, 535, 564, 637, 803, 819, 894, 954, 989, 1051], "highest_polar_longitudinal_frequency_cm-1": 1132}, "ground_state": {"method": "r²SCAN", "program": "dft", "energy_above_hull_meV_per_atom": 12, "magnetic_order": "none"}, "notes_on_the_results": {"notes": ["Of the 5.77 that the ions add to the mean permittivity, 1.20 comes from the vibration at 106 cm⁻¹ (kinetic energy 70% Ba, 17% Ge and 11% O), 1.17 from that at 63 cm⁻¹ (72% Ba, 13% Ge and 12% O) and 0.67 from that at 279 cm⁻¹ (62% O and 35% Ge). The polar vibrations' mean frequency, weighted by what each adds and taken over inverse squares, is 115 cm⁻¹.", "The lowest optical vibration's kinetic energy is 72% Ba, 13% Ge and 12% O, and the highest one's 66% O and 33% Si."]}, "run_times": {"this_property": ["r²SCAN DFPT Γ-point phonons, permittivity and Born charges with their ground state (28 atoms, 48 k-points, further k-points of its own for the field's response): 59 s on 16 vCPUs (AMD EPYC)."]}}